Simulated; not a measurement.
{"formula": "Zn3ScGaO6", "space_group": "R3m", "property": "piezoelectric response", "method": {"name": "r²SCAN, from the Berry phases and stresses of strained cells, the Born charges and the vibrations at Γ, at 0 K", "program": "dft", "known_error": "In our tests of r²SCAN on three crystals like wurtzite, d₃₃ was 2 to 20% from the measured one, and a soft crystal's coefficients, or those whose electrons' and atoms' parts largely cancel, can be much further off."}, "notes": ["The coefficients are the independent ones of one domain, in Voigt's notation, with x along a and y in the plane of a and b. e is for a held strain, and d for a free crystal. Both change sign in the inverted crystal.", "The remaining notes are on the crystal's structure and ground state.", "The gap of an oxide of Zn, Cd, In or tetravalent Sn in r²SCAN is often half the real one."], "values": {"largest_longitudinal_e_C_per_m2": 0.36, "largest_longitudinal_d_pC_per_N": 2.1, "largest_shear_d_pC_per_N": 3.2, "size_of_hydrostatic_d_pC_per_N": 0.3, "largest_longitudinal_g_mV_m_per_N": 19.1, "largest_thickness_coupling_k2_percent": 0.4, "largest_shear_thickness_coupling_k2_percent": 0.7, "largest_clamped_film_e31f_C_per_m2": 0.27, "largest_harvesting_figure_GPa": 0.68, "e_C_per_m2": {"e15": -0.12, "e22": 0.08, "e31": -0.11, "e33": 0.36}, "d_pC_per_N": {"d15": -2.6, "d22": 0.8, "d31": -0.9, "d33": 2.1}, "elastic_constants_GPa": {"C11": 258, "C12": 142, "C13": 117, "C33": 276, "C44": 48.8, "C14": -4.0}}, "structure": {"cell": {"a": 3.256, "c": 41.267}, "sites": [["Zn", "3a", 0, 0, 0], ["Zn", "3a", 0, 0, 0.1263], ["Zn", "3a", 0, 0, 0.5225], ["Sc", "3a", 0, 0, 0.2613], ["Ga", "3a", 0, 0, 0.3965], ["O", "3a", 0, 0, 0.0633], ["O", "3a", 0, 0, 0.174], ["O", "3a", 0, 0, 0.3487], ["O", "3a", 0, 0, 0.4445], ["O", "3a", 0, 0, 0.57], ["O", "3a", 0, 0, 0.9527]], "relaxed_in": "r²SCAN", "starting_structure": "a calculated one, made by putting other elements into a structure from the Materials Project or the Crystallography Open Database and relaxing it with the learned potential PET-OMat"}, "ground_state": {"method": "r²SCAN", "program": "dft", "energy_above_hull_meV_per_atom": 24, "magnetic_order": "none"}, "notes_on_the_results": {"notes": ["The longitudinal e is largest in size along c, at +0.36 C/m². Of that, −0.13 comes from the electrons with the atoms held, and +0.49 from the atoms' shifts, to which the vibration at 347 cm⁻¹ (59% O and 31% Ga, by kinetic energy) gives +0.31.", "A plate's most nearly longitudinal thickness vibration has a coupling k² of up to 0.4%, with the plate's normal along c. Along it, the static permittivity with the cell held is 12.1, and the stiffness against stretching is 276 GPa. A shear thickness vibration's k² is up to 0.7%, with the normal along (x, y, z) = (0.00, −0.55, 0.83). Its motion is along (x, y, z) = (0.00, 0.88, 0.48), with an e of 0.22 C/m² in size and a stiffness at zero field of 67.9 GPa. The static permittivity along that normal is 12.2.", "In a film that its substrate holds in the plane, the transverse coefficient e₃₁,f, which is the charge on its faces for a stretch in the plane, is up to 0.27 C/m² in size, with the film's normal along (x, y, z) = (0.00, 0.07, 1.00). With that normal, e₃₁,f is −0.27 C/m² for a stretch along (x, y, z) = (1.00, 0.00, 0.00), against −0.25 for one across that. Of the −0.27, +0.12 comes from the electrons with the atoms held, and −0.39 from the atoms' shifts, to which the vibration at 347 cm⁻¹ (59% O and 31% Ga, by kinetic energy) gives −0.29. The harvesting figure e₃₁,f²/ε is up to 0.68 GPa, with the normal along (x, y, z) = (0.00, 0.07, 1.00), where the film's relative permittivity is 12.2.", "In size, the largest longitudinal d is 2.1 pC/N, along c. The largest voltage coefficient g of a plate with electrodes on its faces, which is d over the free crystal's permittivity, both along its normal, is 19.1 mV m/N, along c. The largest shear coefficient of any cut is 3.2 pC/N in size, with the field along (x, y, z) = (0.00, −0.54, 0.84), and the shear in a plane that contains the field. The hydrostatic coefficient, which is the polarisation that an equal pressure on all sides gives, is 0.3 pC/N in size. For a field along the polar axis, in whichever sense gives the larger result, the least of the three principal strain coefficients is −0.9 pC/N."]}, "run_times": {"this_property": ["r²SCAN DFPT Γ-point phonons, permittivity and Born charges with their ground state (11 atoms, 128 k-points, further k-points of its own for the field's response): 31 s on 16 vCPUs (AMD EPYC).", "r²SCAN single point with Berry-phase polarisation (11 atoms, 8×8×8 k-mesh): 18 s on 4 vCPUs (AMD EPYC).", "r²SCAN single point with Berry-phase polarisation, 4 runs (11 atoms, 8×8×8 k-mesh): 13 to 18 s each on 16 vCPUs (AMD EPYC), summing to 60 s.", "Together these used 25 vCPU-minutes."]}}